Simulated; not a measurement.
{"formula": "Bi2CdS4", "space_group": "C2/m", "property": "refractive index and optical absorption", "method": {"name": "r²SCAN+rVV10 by independent particles, moved to HSE06's gap, without excitons, local fields, phonons or spin–orbit coupling", "program": "dft", "known_error": "In our tests on 54 crystals with direct gaps over 1.2 eV, it missed the refractive index measured below the gap by 3% on average, while Abbe numbers were about a quarter too high, and absorption near the edge was often only half the measured."}, "notes": ["If p, d or f levels of Bi form a band edge, spin–orbit coupling mixes them, which can brighten a weak or forbidden transition, though not one that parity forbids, and can shrink the spread between polarisations.", "The onsets share the error of HSE06's gap. In our tests on 56 compounds of Tl, Pb or Bi, HSE06 without spin–orbit coupling missed the measured gap by 0.5 eV on average, and was usually too wide.", "Coordinates of k are in the reciprocal axes of the conventional cell.", "The remaining notes are on the crystal's structure and ground state.", "Without spin–orbit coupling, the gap in r²SCAN+rVV10 of a compound of Pb, Bi or Po can be far wider than the real one, as it is in PbTe and Bi₂Te₃.", "With spin–orbit coupling a gap in r²SCAN+rVV10 is usually too narrow, so it needn't be nearer the real one than the gap without."], "caution": "Some of these results are doubtful; see the notes after them.", "values": {"refractive_index_at_long_wavelengths": 3.2, "electronic_permittivity": 10.3, "refractive_index_at_589_nm": 3.74, "refractive_index_at_589_nm_by_polarisation": {"nearly perpendicular to the ab plane": 3.63, "at 5° from a": 3.71, "along b": 3.88}, "birefringence_at_long_wavelengths": 0.199, "birefringence_at_589_nm": 0.244, "abbe_number": null, "onset_of_direct_absorption_at_1_per_μm_eV": 2.31, "onset_above_band_gap_eV": 0.33, "onset_of_direct_absorption_at_10_per_μm_eV": 2.62, "direct_absorption_at_589_nm_per_μm": 0, "efficiency_of_an_ideal_solar_cell_0.5_μm_thick_by_direct_absorption_percent": 14.9}, "structure": {"cell": {"a": 13.032, "b": 3.976, "c": 14.695, "beta": 116.31}, "sites": [["Bi", "4i", 0.2157, 0, 0.3683], ["Bi", "4i", 0.3485, 0, 0.1414], ["Cd", "2a", 0, 0, 0], ["Cd", "2c", 0, 0, 0.5], ["S", "4i", 0.0054, 0, 0.1762], ["S", "4i", 0.1761, 0, 0.6828], ["S", "4i", 0.3348, 0, 0.9573], ["S", "4i", 0.3933, 0, 0.5565]], "relaxed_in": "r²SCAN+rVV10", "starting_structure": "a calculated one from the Open Quantum Materials Database"}, "ground_state": {"method": "r²SCAN+rVV10", "program": "dft", "energy_above_hull_meV_per_atom": 0, "magnetic_order": "none"}, "notes_on_the_results": {"notes": ["Every transition is moved up by 0.37 eV, which makes the least direct gap 2.14 eV, as in HSE06. The band gap in HSE06 is 1.98 eV, and without phonons nothing is absorbed between the two.", "The transition across r²SCAN+rVV10's least direct gap, at a point near k = (0.67, 0, 0), is weak: its Kane energy 2|p|²/m is 0.70 eV, as a mean over polarisations. The first transition at that point whose mean Kane energy is 1 eV or more lies 0.85 eV higher.", "Some polarisation reaches 1 per μm at 2.17 eV, and at 2.48 eV all of them do, a spread of 0.32 eV. The first polarisation lies at 18° from a and the last along b, 90° apart.", "Up to 9 eV, the mean ε₂, smoothed by 0.1 eV, has a peak of 22 at 3.9 eV.", "The mean index rises by 0.7144 from 656 to 486 nm, for an Abbe number of 3.8, which doesn't count, since the crystal absorbs at or near those wavelengths.", "Sunlight (AM1.5G) offers 15.1 mA/cm² above the band gap of 1.98 eV, of which a film 500 nm thick on a mirror, with no reflection at its front, absorbs 9.7 by direct transitions. With only the radiative loss of a perfect absorber with that gap, a film's efficiency would be 14.9%.", "Spin–orbit coupling, which is left out, narrows the least direct gap by 0.46 eV, and may move the onsets by as much. The absorption at 589 nm could then be much stronger. A solar cell's efficiency could be far from this one."]}, "run_times": {"this_property": ["HSE06 single point with band energies (14 atoms, 36 k-points, bands at 12 k-points): 32 s on 16 vCPUs (AMD EPYC).", "r²SCAN+rVV10 single point with independent-particle optics, 2 runs (14 atoms, 64 k-points): 32 s (1 k-point for the optics, 25 empty bands) and 7.5 min (63 empty bands, k·p interpolation between the k-points) on 4 vCPUs (AMD EPYC).", "Together these used 41 vCPU-minutes."]}}